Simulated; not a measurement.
{"formula": "VMoO2", "space_group": "Pc", "property": "magnetic ground state among collinear orders", "method": {"name": "r²SCAN+U (U = 1 eV on V and 2.7 eV on Mo)", "program": "our DFT code", "known_error": "On oxides and halides with a U in our tests, it told rightly whether a magnet has a net moment or is an antiferromagnet in 158 of 184, missed measured ordered moments by 0.3 μB on average, and gave an order to 10 of 11 that really have none. Its competing phases and elements may have used one too. Put on one zero, their energies agreed within 0.13 meV per atom in nine of ten, but about one magnetic run in fifty ended in another state."}, "notes": ["The moments are spins alone, and a site's is that within a sphere whose radius is about 0.4 of its atom's shortest bond. That holds only a third to three quarters of a 4d or 5d ion's spin.", "The gap in r²SCAN+U may be too narrow, but a U on Mo or W can also open a gap in a crystal that is really a metal.", "In r²SCAN+U, our DFT code puts Mo₂O₃, of which our lists have no measured sample, 0.2 eV per Mo below a mixture of Mo and MoO₂, while VASP, whose U acts on differently defined d orbitals, puts it 0.1 above. So the energy of a reaction in which trivalent Mo changes its valence is unsure by a few tenths of an eV per Mo, which can bear on the energy above the hull.", "With a U, an order of the d orbitals can distort a crystal far more than it really does."], "caution": "Some of these results are doubtful; see the notes after them.", "values": {"magnetic_order": "antiferromagnetic", "kind_of_order_is_decided_in_this_method": true, "net_moment_μB_per_formula_unit": 0.0, "site_moments_μB": {"V": [1.52, -1.52], "Mo": [2.03, -2.03]}, "list_of_orders": [{"order": "spins opposed in 2/3 of the V–V pairs at 3.08 Å, half of the Mo–V pairs at 3.58 Å and 2/3 of the V–V pairs at 5.34 Å", "energy_meV_per_magnetic_atom": -283}, {"order": "spins opposed in 2/3 of the V–V pairs at 3.08 Å, 2/3 of the Mo–V pairs at 3.58 Å and 1/3 of the V–V pairs at 5.34 Å", "energy_meV_per_magnetic_atom": -283}, {"order": "spins opposed in 2/3 of the V–V pairs at 3.08 Å, 2/3 of the Mo–V pairs at 3.58 Å and 2/3 of the V–V pairs at 5.34 Å", "energy_meV_per_magnetic_atom": -282}, {"order": "the ground state's order (spins opposed in 2/3 of the V–V pairs at 3.08 Å, half of the Mo–V pairs at 3.58 Å and 1/3 of the V–V pairs at 5.34 Å)", "energy_meV_per_magnetic_atom": -282}, {"order": "Mo opposed to V (spins opposed in none of the V–V pairs at 3.08 Å, all of the Mo–V pairs at 3.58 Å and none of the V–V pairs at 5.34 Å)", "energy_meV_per_magnetic_atom": -4.2}, {"order": "parallel spins", "energy_meV_per_magnetic_atom": 0}]}, "structure": {"cell": {"a": 6.547, "b": 3.053, "c": 5.258, "beta": 106.36}, "sites": [["V", "2a", 0, 0.2474, 0], ["Mo", "2a", 0.4992, 0.2992, 0.5022], ["O", "2a", 0.162, 0.2367, 0.3845], ["O", "2a", 0.837, 0.2738, 0.6134]], "relaxed_in": "r²SCAN+U (U = 1 eV on V and 2.7 eV on Mo)", "starting_structure": "a calculated one from the Alexandria database"}, "ground_state": {"method": "r²SCAN+U", "program": "our DFT code", "energy_above_hull_meV_per_atom": 243}, "notes_on_the_results": {"notes": ["By their coarse meshes of k-points, the list's energies can be several meV off.", "The crystal's relaxation began in space group R-3m with 4 atoms in the primitive cell, and didn't keep that symmetry.", "The lowest calculated mixture of competing phases rests on the fitted energy of Mo, with which that metal's compounds are usually off by 0.1 eV for each of its atoms, and seldom by over 0.3. Alloys and other metal-rich compounds of Mo are left out in r²SCAN+U, and one of them might lower the mixture.", "Spins are opposed in all of the Mo–Mo pairs at 2.90 Å and in none of the V–V pairs at 3.03 Å.", "This is the lowest state found from 13 collinear starts. The list's distances and energies, per V or Mo atom, are from rougher runs with fewer k-points, on the structure to which parallel spins first relaxed. With the two compared states relaxed and with the full k-points, this state lies 323 meV per V or Mo atom below parallel spins. The order that is lowest in the list ends 45 meV per V or Mo atom above this one. The list leaves out further states, from −282 up.", "Parallel spins gain 17.4 meV per V or Mo atom by a distortion that changes the crystal's symmetry, to which an opposed order led, and the comparison allows for that.", "The electrons with a U may settle in several states, and this is the lowest that a search found in this cell. The orbitals with a U have less symmetry than the starting structure, and the atoms were free to follow. A run that starts from free atoms' orbitals, with high parallel spins, ends instead in a metal. Before DFT's relaxation, which may have begun from a structure that a learned potential had relaxed, that lies 95 meV per atom above the lowest state that a search of the orbitals finds.", "A U works against bonds between atoms of Mo or W, and favours moments in their place: in our tests with r²SCAN, it removed the pairs of MoO₂'s measured structure, and took the real La₂Mo₂O₇ from 9 to 67 meV per atom above the hull. Here such atoms have moments and lie near enough to bond, so those moments, the structure and any gap may be false, and the crystal may seem more stable than it is."]}}